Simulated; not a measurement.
{"formula": "Sm2Ti2O5S2", "space_group": "I4/mmm", "property": "the band gap in LAK, TASK, mTASK or HLE17, semilocal stand-ins for a hybrid", "method": {"name": "a meta-GGA made for gaps, starting from the crystal as relaxed in r²SCAN", "program": "VASP 6.6.1", "settings": {"functional": "HLE17"}, "run_in": "HLE17", "in_general": "Each meta-GGA is self-consistent on the ground state's structure and magnetic order, without spin–orbit coupling. Against measured gaps, our mean signed errors for s–p semiconductors and for insulators over 4.5 eV were: TASK +0.1 and −0.5 eV, mTASK +0.4 and +0.5, LAK −0.2 and −2.4, HLE17 −0.3 and −1.7, and r²SCAN −0.6 and −2.5. All were low for oxides with empty d shells, and TASK averaged −0.7 in oxides and fluorides. VASP gives the levels, and our own scripts find the band edges. Any check in GPAW calls Libxc through a wrapper of our own for LAK and HLE17, and makes some of its PAW files afresh.", "caveats": ["HLE17's authors scaled its exchange and correlation empirically, partly to match semiconductors' measured band gaps, and this crystal may have been among those used.", "Our PAW files hold the 4f electrons of Sm in the core, as those of a trivalent ion, so its 4f moments and levels are left out unless a method treats that shell by name."]}, "structure": {"cell": {"a": 3.816, "c": 23.136}, "sites": [["Sm", "4e", 0, 0, 0.3344], ["Ti", "4e", 0, 0, 0.0776], ["O", "2a", 0, 0, 0], ["O", "8g", 0, 0.5, 0.0972], ["S", "4e", 0, 0, 0.2038]], "relaxed_in": "r²SCAN", "starting_structure": "a measured one from the Crystallography Open Database"}, "values": {"band_gap_in_HLE17_in_eV": 0.78, "excess_of_the_least_direct_gap_over_the_band_gap_in_HLE17_in_eV": 0}, "notes_on_the_results": {"notes": ["Band gap in HLE17, by VASP, on the structure that r²SCAN gave: 0.78 eV, direct, at Γ.", "Band gap in r²SCAN itself, by our DFT code in the ground state: 1.15 eV, direct, at Γ."]}, "run_times": {"this_calculation": ["VASP, HLE17 ground state and band-edge search (11 atoms, 49 k-points): 5.0 min on 16 vCPUs (AMD EPYC)."]}}